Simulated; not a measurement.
{"formula": "Sr2LaTaO6", "space_group": "P2_1/c", "property": "refractive index and optical absorption", "method": {"name": "r²SCAN by independent particles, moved to HSE06's gap, without excitons, local fields, phonons or spin–orbit coupling", "program": "dft", "known_error": "In our tests on 54 crystals with direct gaps over 1.2 eV, it missed the refractive index measured below the gap by 3% on average, while Abbe numbers were about a quarter too high, and absorption near the edge was often only half the measured."}, "notes": ["r²SCAN misplaces the f levels of La, so the transitions from or to them are unreliable.", "The onsets share the error of HSE06's gap. In our tests on 35 oxides of early transition metals to which it gave over 4 eV, HSE06's gap was always wider than the measured one, mostly an edge of absorption, by 1.0 eV on average.", "Coordinates of k are in the reciprocal axes of the conventional cell.", "The remaining notes are on the crystal's structure and ground state.", "In a wide-gap oxide of Ti, V, Nb, Ta, Mo or W, the gap in r²SCAN is typically 0 to 15% below the measured edge of absorption, by our tests."], "caution": "Some of these results are doubtful; see the notes after them.", "values": {"refractive_index_at_long_wavelengths": 1.97, "electronic_permittivity": 3.87, "refractive_index_at_589_nm": 2.01, "refractive_index_at_589_nm_by_polarisation": {"nearly perpendicular to the ab plane": 2.0, "at 3° from a": 2.01, "along b": 2.01}, "birefringence_at_long_wavelengths": 0.015, "birefringence_at_589_nm": 0.016, "abbe_number": 37, "onset_of_direct_absorption_at_1_per_μm_eV": 5.71, "onset_above_band_gap_eV": 0.39, "onset_of_direct_absorption_at_10_per_μm_eV": 5.96, "direct_absorption_at_589_nm_per_μm": 0, "efficiency_of_an_ideal_solar_cell_0.5_μm_thick_by_direct_absorption_percent": 0.0}, "structure": {"cell": {"a": 5.889, "b": 6.069, "c": 10.254, "beta": 124.73}, "sites": [["Sr", "4e", 0.2606, 0.0467, 0.7475], ["La", "2a", 0, 0, 0], ["Ta", "2d", 0.5, 0, 0.5], ["O", "4e", 0.1748, 0.0415, 0.2751], ["O", "4e", 0.2741, 0.6826, 0.048], ["O", "4e", 0.3829, 0.2286, 0.0601]], "relaxed_in": "r²SCAN", "starting_structure": "a calculated one from the Alexandria database"}, "ground_state": {"method": "r²SCAN", "program": "dft", "energy_above_hull_meV_per_atom": 5, "magnetic_order": "none"}, "notes_on_the_results": {"notes": ["Every transition is moved up by 1.04 eV, which makes the least direct gap 5.50 eV, as in HSE06. The band gap in HSE06 is 5.32 eV, and without phonons nothing is absorbed between the two.", "The transition across r²SCAN's least direct gap, at a point near k = (0.06, 0, −0.03), is weak: its Kane energy 2|p|²/m is 0.01 eV, as a mean over polarisations. The first transition at that point whose mean Kane energy is 1 eV or more lies 0.76 eV higher.", "Some polarisation reaches 1 per μm at 5.65 eV, and at 5.75 eV all of them do, a spread of 0.10 eV. The first polarisation lies along b and the last at 15° from a, 90° apart.", "Up to 13 eV, the mean ε₂, smoothed, has peaks of 6.6 at 6.8 eV, 5.7 at 7.6 eV, 4.1 at 9.3 eV and 4.0 at 12.0 eV.", "Spin–orbit coupling, which is left out, narrows the least direct gap by 0.06 eV, and may move the onsets by as much."]}, "run_times": {"this_property": ["HSE06 single point with band energies (20 atoms, 24 k-points, bands at 7 k-points): 25 s on 16 vCPUs (AMD EPYC).", "r²SCAN single point with independent-particle optics, 2 runs (20 atoms, 60 k-points): 40 s (1 k-point for the optics, 90 empty bands) and 10 min (118 empty bands) on 4 vCPUs (AMD EPYC).", "Together these used 50 vCPU-minutes."]}}